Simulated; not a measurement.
{"formula": "CaRu4P3", "space_group": "P4/mmm", "property": "orbital make-up of the electronic states", "method": {"name": "r²SCAN, with Löwdin's projections of the states", "program": "our DFT code", "known_error": "In our tests on 61 crystals, our DFT code and VASP agreed within 0.05 eV on a centre and 1 point on a share nine times in ten, but another choice of orbitals often changes a share by 10 to 60% of itself, and typically moves a centre by 0.1 eV, or by 0.3 for an early metal's d and 0.7 for a metal's p."}, "notes": ["Our DFT code projects the states on free atoms' orbitals, made orthogonal by Löwdin's method, and our own script averages over energy, so counts and shares are approximate.", "A shell's centre is the mean energy of the middle 80% of its filled states, over all its element's atoms, and its marks are the means around their 10% and 90% points. Its count includes its share of the bonds, so a formally empty shell has one too.", "Energies are from the Fermi level, and states are counted down to −12 eV, or −17 for P 3p. A shell may have gaps between its marks, so its centre is a mean and needn't be a level. Weight in a distant band can pull a mark far out, and the centre too.", "Densities of states are of both spins, and are converged to about 5%, except beside narrow peaks and in dips. Those at the Fermi level are averaged over about 0.1 eV, so beside a steep edge they take in its tail.", "The rest of the states lies in shells that aren't named, such as most elements' outer s, or in no orbital, as between the atoms. Most metals' empty p shells aren't projected on, so their neighbours' counts and shares take in part of that weight.", "The empty d shell of Ca is projected on for the shares, and not for the counts.", "The d shell of Ca is wide enough to take in part of the neighbours' states, so its weight at the Fermi level can be too high."], "values": {"filled_shells": {"Ru 4d": {"electrons_per_atom": 7.4, "centre_eV": -2.6, "lower_mark_eV": -5.6, "upper_mark_eV": -0.5}, "P 3p": {"electrons_per_atom": 3.4, "centre_eV": -4.96, "lower_mark_eV": -6.5, "upper_mark_eV": -2.2}}, "states_at_the_fermi_level_per_eV_per_atom": 0.66, "mean_states_per_eV_per_atom_in_ranges_from_the_fermi_level": {"−1.5 to 0 eV": 0.99, "−0.3 to 0 eV": 0.85, "0 to 0.3 eV": 0.52, "0 to 1.5 eV": 0.34}, "shares_at_the_fermi_level_percent": {"Ru 4d": 77, "P 3p": 8, "Ca 3d": 4, "the rest": 10}, "states_at_the_fermi_level_per_eV_per_atom_of_its_element": {"Ca 3d": 0.22, "Ru 4d": 1.02, "P 3p": 0.14}}, "structure": {"cell": {"a": 3.981, "c": 7.761}, "sites": [["Ca", "1a", 0, 0, 0], ["Ru", "4i", 0, 0.5, 0.3213], ["P", "1b", 0, 0, 0.5], ["P", "2h", 0.5, 0.5, 0.1771]], "relaxed_in": "r²SCAN", "starting_structure": "a calculated one from the Alexandria database"}, "ground_state": {"method": "r²SCAN", "program": "our DFT code", "energy_above_hull_meV_per_atom": 67, "magnetic_order": "none"}, "notes_on_the_results": {"notes": ["Within 1.5 eV of the Fermi level the density of states, per eV and atom and averaged over about 0.1 eV, is highest (1.31) at −1.30 eV. It stays above half of that from −1.93 to +0.03 eV, which reaches beyond those 1.5 eV. Within 1.5 eV of the Fermi level it is lowest (0.25) at +0.95 eV."]}, "run_times": {"this_property": ["Our DFT code, r²SCAN single point with density of states, 2 runs (8 atoms, 405 k-points, 2,601-point k-mesh for the density of states): 7 to 11 s each on 16 vCPUs (AMD EPYC).", "Of these, the runs added for the analysis of the shells (methods run: r²SCAN) used 1.9 vCPU-minutes.", "Of these, the runs added for the analysis of the Fermi level (methods run: r²SCAN) used 2.9 vCPU-minutes.", "A calculation may also rest on runs that weren't added for it."]}}